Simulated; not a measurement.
{"formula": "Pb2NiPaS5", "space_group": "Cmc2_1", "property": "refractive index and optical absorption", "method": {"name": "r²SCAN by independent particles, moved to HSE06's gap, without excitons, local fields, phonons or spin–orbit coupling", "program": "dft", "known_error": "We have no test on magnets, and in our tests on 54 other crystals with direct gaps over 1.2 eV, it missed the refractive index measured below the gap by 3% on average."}, "notes": ["HSE06 can open a false gap in a magnetic chalcogenide, pnictide or intermetallic compound of V, Cr, Fe, Co or Ni that is really a metal, or make a real gap far too wide: in one of our tests three times the measured one.", "The onsets share the error of HSE06's gap. In our tests on 44 magnetic insulators of 3d metals, HSE06 missed the measured gap, mostly an edge of absorption, by 0.7 eV on average, and was usually too wide.", "The remaining notes are on the crystal's structure and ground state.", "Few compounds of Pa have been made, so a missing competing phase is likelier than usual.", "r²SCAN's large moments can open a gap in a chalcogenide or pnictide of Fe, Co or Ni that is really a metal, as FeSe is, though a real gap may also be over twice as wide.", "r²SCAN can choose the wrong magnetic order, or give one to a crystal that really has none."], "caution": "Some of these results are doubtful; see the notes after them.", "values": {"refractive_index_at_long_wavelengths": 2.97, "electronic_permittivity": 8.83, "refractive_index_at_589_nm": 3.39, "refractive_index_at_589_nm_by_polarisation": {"along a": 3.56, "along b": 3.58, "along c": 3.02}, "birefringence_at_long_wavelengths": 0.314, "birefringence_at_589_nm": 0.557, "abbe_number": null, "onset_of_direct_absorption_at_1_per_μm_eV": 1.72, "onset_above_band_gap_eV": 0.06, "onset_of_direct_absorption_at_10_per_μm_eV": 1.82, "direct_absorption_at_589_nm_per_μm": 2.2, "efficiency_of_an_ideal_solar_cell_0.5_μm_thick_by_direct_absorption_percent": 27.6}, "structure": {"cell": {"a": 4.022, "b": 17.026, "c": 12.48}, "sites": [["Pb", "4a", 0, 0.0877, 0], ["Pb", "4a", 0, 0.1165, 0.3308], ["Ni", "4a", 0, 0.4363, 0.2314], ["Pa", "4a", 0, 0.1945, 0.65], ["S", "4a", 0, 0.0379, 0.6519], ["S", "4a", 0, 0.2977, 0.009], ["S", "4a", 0, 0.3075, 0.289], ["S", "4a", 0, 0.3505, 0.6636], ["S", "4a", 0, 0.5, 0.8903]], "relaxed_in": "r²SCAN", "starting_structure": "a calculated one from the Alexandria database"}, "ground_state": {"method": "r²SCAN", "program": "dft", "energy_above_hull_meV_per_atom": 20, "magnetic_order": "antiferromagnetic"}, "notes_on_the_results": {"notes": ["Every transition is moved up by 1.19 eV, which makes the least direct gap 1.66 eV, as in HSE06. That is also its band gap.", "The transition across r²SCAN's least direct gap is forbidden or nearly so: its Kane energy 2|p|²/m is under 0.01 eV. The first transition at that point whose mean Kane energy is 1 eV or more lies 2.56 eV higher.", "Some polarisation reaches 1 per μm at 1.67 eV, and at 1.75 eV all of them do, a spread of 0.08 eV. By axis, it is first reached at 1.75 eV along a, 1.67 eV along b and 1.72 eV along c.", "Up to 9 eV, the mean ε₂, smoothed by 0.1 eV, has peaks of 1.9 at 1.9 eV and 13 at 5.3 eV.", "Light of 589 nm lies above the direct gap, so the index there is the real part of a complex one, which we haven't tested and which can change fast with the wavelength. The mean index rises by 0.2445 from 656 to 486 nm, for an Abbe number of 9.8, which doesn't count, since the crystal absorbs at or near those wavelengths.", "The mean indices, the absorption, its onsets and the efficiency are from n and k averaged over the three principal polarisations, whose permittivities are the eigenvalues of the complex tensor. The electronic permittivity is the mean of those eigenvalues in the static limit, and so needn't be the mean index squared. At 589 nm the three polarisations have indices of 3.02, 3.56 and 3.58, and coefficients 4πk/λ of 1.5, 3.3 and 1.8 per μm. Where the polarisations differ much, a real film or powder can be far from their mean, depending on its grains' size and orientation.", "Sunlight (AM1.5G) offers 23.8 mA/cm² above the band gap of 1.66 eV, of which a film 500 nm thick on a mirror, with no reflection at its front, absorbs 22.1. With only the radiative loss of a perfect absorber with that gap, a film's efficiency would be 27.6%. That is as uncertain as the absorption near the edge.", "The shift exceeds the gap that it corrects, so the strength of the absorption near the edge is uncertain. Where that absorption is strong, the index is uncertain too, even at long wavelengths. In a magnet one shift for all transitions is crude, and those within an ion's own shell, which colour many such crystals, are missing. If p, d or f levels of Pb and Pa form a band edge, spin–orbit coupling mixes them, which can brighten a weak or forbidden transition, though not one that parity forbids, and can shrink the spread between polarisations. r²SCAN misplaces the f levels of Pa, so the transitions from or to them are unreliable."]}, "run_times": {"this_property": ["HSE06 single point with band energies, with its SCF unconverged (36 atoms, 10 k-points, bands at 7 k-points, spin-polarised): 5.4 min on 32 vCPUs (Intel Xeon).", "HSE06 single point with band energies (36 atoms, 10 k-points, bands at 7 k-points, spin-polarised): 32 min on 32 vCPUs (Intel Xeon).", "r²SCAN single point with independent-particle optics (36 atoms, 90 k-points, 225 empty bands, k·p interpolation between the k-points, spin-polarised): 3.8 h on 32 vCPUs (Intel Xeon).", "r²SCAN single point with independent-particle optics (36 atoms, 90 k-points, 1 k-point for the optics, 113 empty bands, spin-polarised): 26 min on 16 vCPUs (Intel Xeon).", "Together these used 149 vCPU-hours."]}}